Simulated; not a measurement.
{"formula": "ZrO2", "space_group": "P2_1/c", "property": "point defect", "of": {"defect": "Ta on Zr's site"}, "method": {"name": "r²SCAN supercell at one k-point, searched from several starting structures in PBEsol, relaxed in VASP, given its energies by single points in our DFT code, corrected for its size, and set against HSE06's band edges, with VASP's changes of energy in a larger supercell of 144 atoms", "program": "VASP 6.6.1 for the supercells' structures, with our DFT code for their energies, our DFT code for the band edges and the permittivity, our DFT code for the search for higher spins, and pydefect 0.10.1 for the correction", "known_error": "Twenty donors' levels were 0.15 eV from measured ones on average, but the seven deeper than 0.1 eV were 0.4 off and the worst 1.4; formation energies were 0.5 eV off for Schottky and Frenkel pairs, nearly all in halides, and a like calculation of neutral oxygen vacancies was 0.8 eV off; those tests had no larger supercell. All those tests but the oxygen vacancies' had VASP's energies for the supercells, and not our DFT code's. For those energies the cells weren't relaxed again in our DFT code, which would usually change the energies only slightly. A capture's relaxation and emission peak are more sensitive to that."}, "notes": ["Charges from +1 to −1 were calculated, in a supercell of 72 atoms whose images lie 9.6 Å apart. There, at one mean-value k-point, away from Γ, VASP relaxed 19 defect structures with PBEsol, and then, with r²SCAN, the best at each charge that the defect held. A relaxation stops, often at its first step in the second functional, once it is predicted to gain under 4 meV more in the first or 8 meV in the second, and that gain is counted. One that runs out of steps may have up to 50 meV left. The size correction (after Kumagai and Oba) uses a static permittivity of 17 to 23 by axis.", "Where Ta has a partly filled d or f shell, its levels are less sure, since r²SCAN misplaces such a shell.", "The remaining notes are on the crystal's structure and ground state.", "The gap in r²SCAN is typically 20 to 30% too narrow, by our tests."], "caution": "Some of these results are doubtful; see the notes after them.", "values": {"host_band_gap_eV": 5.21, "stable_charges": [1, 0, -1], "transition_levels": [{"charges": "+1/0", "above_valence_band_eV": 4.33, "below_conduction_band_eV": 0.88, "kind": "electron localised at the defect"}, {"charges": "0/-1", "above_valence_band_eV": null, "below_conduction_band_eV": null}], "formation_energy_with_fermi_level_at_valence_band_top_eV": {"+1": -3.91, "0": 0.41, "-1": 5.57}, "formation_energy_with_fermi_level_in_mid_gap_eV": null, "growth_for_these_energies": {"favours_the_defect": "most", "chemical_potentials_from_elements_at_0_K_eV": {"Ta": -0.11, "Zr": -2.66}, "in_equilibrium_with": ["solid Ta₄O₅ (structure by analogy)", "solid Ta₂O₅ (structure by analogy)"]}, "unpaired_electrons": {"+1": 0, "0": 1, "-1": 2}, "capture_of_a_carrier": {"charge_before": 0, "captures": "hole", "zero_phonon_line_eV": 4.33, "relaxation_energy_eV": 0.72, "mean_phonon_energy_meV": 80, "huang_rhys_factor": 9.0, "classical_barrier_to_nonradiative_capture_eV": 4.51, "emission_peak_if_radiative_eV": 3.61, "emission_width_at_300_K_eV": 0.59}}, "structure": {"cell": {"a": 5.154, "b": 5.225, "c": 5.332, "beta": 99.41}, "sites": [["Zr", "4e", 0.2239, 0.0422, 0.2903], ["O", "4e", 0.0503, 0.7427, 0.5222], ["O", "4e", 0.4313, 0.1674, 0.6551]], "relaxed_in": "r²SCAN", "starting_structure": "a measured one from the Crystallography Open Database"}, "ground_state": {"method": "r²SCAN", "program": "our DFT code", "energy_above_hull_meV_per_atom": 0, "magnetic_order": "none"}, "notes_on_the_results": {"notes": ["Aligned by the mean electrostatic potential, HSE06's valence-band top lies 0.70 eV below r²SCAN's, and its conduction-band bottom 0.36 eV above r²SCAN's, whose gap is 4.15 eV with the supercell's settings. Unless it is said below, a deep level stays put while those edges move, so its depth changes by that edge's shift.", "The formation energies and levels are from single points in our DFT code with r²SCAN, at the same k-point, on the structures that VASP relaxed: the perfect cell's and the defect's at charges of +1, 0 and −1, and also as the trapped electron distorts it. The elements' energies are our DFT code's too, as the chemical potentials are. The structures, the spins, the orbitals that decide which states count, the changes in the larger supercell and the relaxation that follows a capture are VASP's. So are r²SCAN's own gap and band edges above, and the energy by which the perfect crystal traps a carrier, which therefore compares only roughly with the energies here.", "With r²SCAN, VASP also relaxed the states that are stable or nearly so in a larger supercell, of 144 atoms whose images lie 12.5 Å apart, and corrected them likewise. That changed their energies by 0.00 eV at +1, 0.00 eV at 0, 0.00 eV at 0 with the electron trapped and −0.02 eV at −1. The results include those changes, while the structures, the relaxation that follows a capture and any other state's energy are the first cell's. Counting from the valence-band top, the first cell alone gave (+1/0) at 4.32 eV; (0/−1) unsettled at 5.18 eV.", "At the level (+1/0) the electron is localised on a single Ta (one with 7 O neighbours). Its energy is taken from the orbital that it fills, in the distorted cell with that orbital empty, since r²SCAN would spread it out, and moves with the conduction-band bottom from r²SCAN to HSE06. The level (0/−1) isn't settled, since if the localised electron comes out too deep, it comes out too near the conduction band. The crossing (+1/−1) doesn't depend on that, and lies 4.74 eV above the valence-band top.", "At a charge of +1, it has 7 O at 1.95 to 2.22 Å, where Zr had 7 O at 2.05 to 2.27 Å. At a charge of −1, with two unpaired electrons and 62% of the atoms' spin on one Ta, it has 7 O at 2.06 to 2.25 Å, where Zr had 7 O at 2.05 to 2.27 Å. At a charge of 0 the defect has the localised electron. 72% of its orbital is on one Ta. The Ta's 7 bonds to O, of 1.95 to 2.22 Å, lengthen by between 0.00 and 0.08 Å.", "Where a closed shell's last filled and first empty orbitals lay close in energy and were at least partly localised, our DFT code relaxed it in r²SCAN both without spin and as a triplet, in the first supercell. For the charge of −1, where they lay 0.19 eV apart, the triplet was then relaxed in VASP too, and there it lies 0.20 eV lower than the closed shell, and so takes its place. The spins' order may differ in the larger supercell, where they weren't compared. No state with opposed spins and no net moment was sought.", "At a charge of 0 the defect can capture a hole from the valence-band top, which frees 4.33 eV. The atoms then move, by 1.1 amu^½ Å in mass-weighted distance, and give 0.72 eV to phonons, so the emission peaks at 3.61 eV. Of that relaxation, 0.32 eV is the correction for the cell's size, mostly for the ions' polarisation beyond it. The motion and its forces are only those within the cell. By the forces that set off that motion, the phonons' mean energy is 80 meV, and so the Huang–Rhys factor is 9.0. That makes the band 0.57 eV wide at half its height in the cold, and 0.59 eV at 300 K. The two states' parabolas cross 4.5 eV up, which is the classical barrier to capture without light. Any error in HSE06's gap passes into these energies. Stiff modes rule the phonons' mean energy, so the Huang–Rhys factor is a lower bound. The hole is taken from its band's edge, though by this method it first traps itself in this crystal, by 0.38 eV, which would lower the zero-phonon line by as much. In our tests in GaN, this method's emission peaks were 0.15 to 0.9 eV too low.", "These numbers aren't settled, and are only for information. Counted from the valence-band top, the runs put the level (0/−1) at 5.16 eV.", "O₂ is taken as no richer than at 1000 K and 1 bar, and all else is at 0 K. With the Fermi level less than 3.91 eV above the valence-band top its energy is below zero, so it would form until it had pushed the Fermi level back.", "Each charge's spin was chosen in PBEsol, unless a triplet was run as above, and at a k-point that splits degenerate levels, so a higher one may be the true one. Only the nearest neighbours are listed, so longer bonds may be left out. HSE06 often makes so wide a gap too narrow, by a few tenths of an eV or, in the widest, by over 2 eV, so levels may lie further from one edge or both than is given, and one just inside the true gap may be missed. The edges' error also passes into the formation energies of charged states, and of those with a shallow or localised carrier.", "This study doesn't settle the formation energy in mid-gap, so no value is given for it."]}, "run_times": {"this_property": ["Our DFT code, r²SCAN single point, 6 runs: from 8 s (12 atoms, 72 k-points) to 39 s (72 atoms, 1 k-point) on 4 vCPUs, summing to 2.4 min.", "Our DFT code, HSE06 single point with band energies (12 atoms, 40 k-points, bands at 5 k-points): 29 s on 16 vCPUs (AMD EPYC).", "Our DFT code, r²SCAN single point with band energies, 2 runs (12 atoms, 126 k-points): 7 s (bands at 4 k-points) and 22 s (bands at 16 k-points) on 4 vCPUs.", "Our DFT code, r²SCAN DFPT Γ-point phonons, permittivity and Born charges with their ground state (12 atoms, 72 k-points, further k-points of its own for the field's response): 28 s on 16 vCPUs (Intel Xeon).", "pydefect, finite-size charge corrections, 31 runs: 2 to 4 s each on 4 vCPUs, summing to 74 s.", "Our DFT code, r²SCAN relaxation of a supercell's atoms, to compare its spins, 2 runs (72 atoms, 1 k-point): 48 s (2 steps) and 4.5 min (spin-polarised, 5 steps) on 4 vCPUs (Intel Xeon).", "Its runs, timed or not, include those on the perfect crystal, and any on an element, but not those behind its hull of competing phases."]}}